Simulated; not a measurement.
{"property": "XPS core-level shifts at a defect", "host": "α-quartz SiO₂", "formula": "SiO2", "space_group": "P3_221", "defect": "C on a site of Si next to P on a site of Si", "symbol": "C_Si–P_Si(+1)", "charge": 1, "series": ["Core-level shifts of C in α-quartz SiO₂", "Core-level shifts of P in α-quartz SiO₂", "Core-level shifts of the host's atoms around a guest on a site of Si next to P on a site of Si in α-quartz SiO₂"], "method": "Every value is calculated by DFT, and not measured, in the plane-wave PAW program VASP 6.6.1. The cell has 144 sites, on a lattice from r²SCAN in our DFT code, with one mean-value k-point, a cutoff of 410 eV and the PAW files C, O, P_GW and Si_GW. The start is the lowest state of this charge in an earlier search of many sites, shapes and spins, in r²SCAN and HSE06. Its relaxation is in the meta-GGA r²SCAN, as a closed shell. That state's bonds, charges and core levels are used to choose at most three atoms, within 5.5 Å of the defect. On that structure, r²SCAN, the screened hybrid HSE06 and the GGA PBEsol give each one's binding energy as the difference of two total energies (ΔSCF), without and with a whole core hole. Its electron leaves the cell, the valence electrons relax, and the atoms and the other core electrons are held. The hole has no spin, and there is no spin–orbit coupling. Such an energy holds a constant of the PAW file, so only its shift is given, from a reference in the same supercell. Our own code aligns each cell with the perfect one by its far atoms' core levels, and takes out the potential of a charged defect's images, as Kumagai and Oba's point charges (Phys. Rev. B 89, 195205) in the crystal's calculated static permittivity. Bader charges are from critic2, with the smooth valence density summed in the whole density's basins, so they can differ from all-electron ones. The warm-ups start from neutral atoms' density, which in a charged cell draws a harmless warning from VASP's mixer (BRMIX).", "definitions": "A positive shift is to a higher binding energy. It's that between two peaks of one sample, with one Fermi level, in the limit of few defects. A defect that moves the Fermi level also moves all the peaks together, which isn't counted. A charged defect's own potential is counted, with no screening by free carriers or by a nearby defect of the other sign. The initial-state part is from the Kohn–Sham core level in the ground state, and the screening part is the rest, which is negative where the electrons screen the hole better than at the reference. The final state is the one that an SCF with a closed shell reached, and there are no satellites, widths or intensities. Few atoms lie beside a dilute defect, so a shift doesn't show that its peak could be seen. A small v is a vacancy.", "lab_check": "This method missed its lab check, whose mark was a mean miss of 25%. On 36 shifts of a host's atom with one or two known bonds changed, r²SCAN's mean miss was 0.63 eV, or 56% of the measured shifts' mean size (59% in HSE06 and 52% in PBEsol). Of the 34 that were measured at 0.3 eV or more, it gave 33 the right sign and 1 almost no shift, but it gave the smaller shift of Si–H in silicon the wrong sign. All are lines of O, C, Si, Ge or As, so no metal's line was checked, and none was measured at a lone defect in a bulk crystal. They are of the same bond at a surface, at an interface or in a film, where its strain, screening and charge differ. Our shift was too large in 13 of the 14 where our defect was charged (mostly O–H), and too small in 15 of the 22 where it was neutral. On 6 shifts between two forms of a guest, mostly in heavily doped or implanted samples, r²SCAN's mean miss was 2.55 eV (89%), with every sign right. Most of that miss is from two shifts in SiO₂ between forms of opposite charge, which it made about 2.5 times too large.", "known_error": "In our tests in r²SCAN, a cell about twice as large moved 35 shifts at 16 charged defects by a mean 0.02 eV (1.5% of their mean size) and at most 0.08, and 12 shifts at 6 neutral ones by a mean 0.04 eV (6%) and at most 0.15, at a deep defect in silicon. A cutoff of 600 eV with harder PAW files for the light elements moved 20 shifts by a mean 0.01 eV (0.7%). Like atoms' core levels in the perfect cells differ by up to 0.04 eV, and mostly by under 0.01, so a shift of under 0.1 eV means little. Searching 61 defects again, with three times the random moves, found a lower state at 7 of their 183 stable charges (4%).", "notes": ["In our tests on a few gas molecules, the frozen core of this PAW file for P made P 2p shifts about 8% larger than all-electron ΔSCF's in PySCF."], "lines": [{"line": "C 1s", "atom": "C1", "which": "the defect's own C", "neighbours_in_r²SCAN": "3 O at 1.28 to 1.29 Å", "Bader_charge_in_r²SCAN_e": 2.42, "against": "the line of C_Si(0) in the same crystal", "note": "With the hole the lowest empty level lies only 0.18 eV in PBEsol above the highest filled one, at this k-point, and the far atoms feel only part of the charge that they do of a hole in the perfect crystal (67% in PBEsol). So some charge may have fallen towards that hole, or another final state may lie close by, and this shift is less sure.", "shift_eV": {"r²SCAN": 0.95, "HSE06": 1.2, "PBEsol": 0.76}, "agreement_between_methods": "The three methods agree on the sign. They span 0.44 eV, or 45% of their mean size.", "parts_in_r²SCAN_eV": {"initial_state": 1.07, "screening": -0.12}, "alignment_and_images_included_in_r²SCAN_eV": 0.68, "reference_sites_in_r²SCAN": [{"neighbours": "4 O at 1.39 to 1.40 Å", "Bader_charge_e": 2.32}]}, {"line": "P 2p", "atom": "P2", "which": "the defect's own P", "neighbours_in_r²SCAN": "4 O at 1.47 to 1.58 Å", "Bader_charge_in_r²SCAN_e": 3.76, "against": "the line of P_Si(+1) in the same crystal", "shift_eV": {"r²SCAN": -1.78, "HSE06": -1.8, "PBEsol": -1.71}, "agreement_between_methods": "The three methods agree on the sign. They span 0.09 eV, or 5% of their mean size.", "parts_in_r²SCAN_eV": {"initial_state": -1.78, "screening": 0.0}, "alignment_and_images_included_in_r²SCAN_eV": -0.1, "reference_sites_in_r²SCAN": [{"neighbours": "4 O at 1.53 Å", "Bader_charge_e": 3.82}]}, {"line": "O 1s", "atom": "O6", "which": "the O whose bonds the defect changes most, or one of several such, which is on or near a site of its own, 1.5 Å from the nearest part of the defect", "neighbours_in_r²SCAN": "1 P at 1.47 Å", "Bader_charge_in_r²SCAN_e": -1.47, "against": "the line of O in the perfect crystal", "shift_eV": {"r²SCAN": -0.66, "HSE06": -0.67, "PBEsol": -0.63}, "agreement_between_methods": "The three methods agree on the sign. They span 0.04 eV, or 6% of their mean size.", "parts_in_r²SCAN_eV": {"initial_state": -0.44, "screening": -0.22}, "alignment_and_images_included_in_r²SCAN_eV": 0.64, "reference_sites_in_r²SCAN": [{"neighbours": "2 Si at 1.61 to 1.62 Å", "Bader_charge_e": -1.62}]}], "structure_in_r²SCAN": {"shape": "One C lies 0.66 Å from a 4-fold site of Si, with 3 O at 1.28 to 1.29 Å. One P lies on a 4-fold site of Si, with 4 O at 1.47 to 1.58 Å. Those two atoms are 3.70 Å apart.", "largest_force_eV_per_Å": 0.02, "nearest_and_most_shifted_atoms": {"columns": "atom, x, y and z (Å from the defect's middle), Bader charge (e), and initial-state shift (eV; C 1s, O 1s, P 2p and Si 2p) from its own site in the perfect crystal, or for one of the defect's own atoms from its reference", "rows": ["C1 -0.893 -1.151 1.143 +2.42 +1.07", "P2 0.893 1.151 -1.143 +3.76 -1.78", "O3 -1.412 -1.930 0.272 -1.38 +2.76", "O4 -1.507 -0.050 1.387 -1.36 +2.77", "O5 0.128 -1.475 1.866 -1.36 +2.88", "O6 0.421 -0.142 -0.639 -1.47 -0.44", "O7 2.338 1.083 -1.734 -1.59 +1.43", "O8 0.944 2.271 -0.043 -1.59 +1.45", "O9 -0.004 1.764 -2.286 -1.58 +1.47", "Si10 0.846 -2.889 2.478 +3.23 +1.47", "Si11 -1.511 1.252 2.484 +3.23 +1.42", "Si12 -1.490 -3.013 -1.025 +3.24 +1.51", "O13 -2.551 -2.568 3.132 -1.62 +0.76", "Si14 -1.494 1.461 -2.933 +3.23 +0.95", "Si15 1.897 3.411 0.656 +3.23 +0.96", "Si16 3.371 1.479 -2.944 +3.23 +0.87"]}, "references": {"C_Si(0)": "One C lies on a 4-fold site of Si, with 4 O at 1.39 to 1.40 Å.", "P_Si(+1)": "One P lies on a 4-fold site of Si, with 4 O at 1.53 Å."}, "primitive_cell_Å": ["4.9192 0.0000 0.0000", "-2.4596 4.2602 0.0000", "0.0000 0.0000 5.4160"], "supercell_matrix": [[-2, 1, 0], [-2, -3, 0], [2, 1, 2]], "nearest_image_Å": 13}, "run_times": ["r²SCAN relaxation in VASP, with core levels and a triplet's single point, 2 runs (144 atoms): 675 to 943 s each on 16 vCPUs (AMD EPYC).", "r²SCAN relaxation of the perfect cell in VASP, with core levels and Bader charges (144 atoms): 271 s on 16 vCPUs (Intel Xeon).", "r²SCAN relaxation in VASP, with core levels, a triplet's single point and Bader charges (144 atoms): 1,030 s on 16 vCPUs (AMD EPYC).", "r²SCAN single point in VASP, and its Bader charges in critic2, 4 runs (144 atoms): 191 to 209 s each on 16 vCPUs (AMD EPYC, Intel Xeon).", "r²SCAN single points without a core hole and with each, in VASP, from a semilocal warm-up, 4 runs (144 atoms): 248 to 966 s each on 16 vCPUs (AMD EPYC).", "HSE06 single point without a core hole, in VASP, from a semilocal warm-up, 4 runs (144 atoms): 470 to 608 s each on 16 vCPUs (AMD EPYC).", "HSE06 single point with a core hole, in VASP, from a semilocal warm-up, 6 runs (144 atoms): 548 to 1,044 s each on 16 vCPUs (AMD EPYC, Intel Xeon).", "PBEsol single points without a core hole and with each, in VASP, from a semilocal warm-up, 4 runs (144 atoms): 157 to 249 s each on 16 vCPUs (AMD EPYC).", "PBEsol single point without a core hole, in VASP, from a semilocal warm-up (144 atoms): 74 s on 16 vCPUs (Intel Xeon)."]}